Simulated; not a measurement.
{"formula": "OsC3O3I2", "space_group": "C2/m", "property": "Bader charges", "method": {"name": "r²SCAN+rVV10, with Bader's analysis of the density", "program": "our DFT code", "known_error": "In our tests on over 100 crystals, our DFT code's and VASP's mean charges of an element differed by 0.01 e in the median, and by about 0.3 e at most, in perchlorates, where our DFT code's match a calculation with all the electrons."}, "notes": ["Sites are numbered by element in the order of the structure's list, and are given only where an element's atoms differ by 0.05 e or more.", "A Bader charge is not an oxidation state: in a salt it's usually smaller, and in an alloy it also counts how the atoms share the space.", "Our own script averages the atoms' charges, and gives any maximum of the density on a bond between two like atoms of a non-metal or metalloid to those atoms.", "The values leave out spin–orbit coupling.", "The remaining notes are on the crystal's structure and ground state.", "In a crystal of molecules, the gap in r²SCAN+rVV10 was typically 35 to 45% narrower than by G₀W₀ in our tests.", "With spin–orbit coupling a gap in r²SCAN+rVV10 is usually too narrow, so it needn't be nearer the real one than the gap without."], "values": {"mean_charges_e": {"Os": 0.96, "C": 1.05, "O": -1.16, "I": -0.3}, "charges_of_unlike_sites_e": {"I1": -0.21, "I2": -0.39}, "mean_basin_volumes_Å3": {"Os": 15.9, "C": 9.5, "O": 19.6, "I": 43.9}}, "structure": {"cell": {"a": 10.949, "b": 7.734, "c": 9.567, "beta": 107.82}, "sites": [["Os", "4i", 0.07, 0, 0.2264], ["C", "4i", 0.242, 0, 0.2202], ["C", "8j", 0.0986, 0.1819, 0.365], ["O", "4i", 0.3468, 0, 0.2227], ["O", "8j", 0.1118, 0.2969, 0.4429], ["I", "4g", 0, 0.2411, 0], ["I", "4i", 0.1798, 0, 0.7617]], "relaxed_in": "r²SCAN+rVV10", "starting_structure": "a calculated one from the Materials Project"}, "ground_state": {"method": "r²SCAN+rVV10", "program": "our DFT code", "energy_above_hull_meV_per_atom": 39, "magnetic_order": "none"}, "run_times": {"this_property": ["Our DFT code, r²SCAN+rVV10 single point with Bader charges (18 atoms, 96 k-points): 23 s on 16 vCPUs (AMD EPYC)."]}}